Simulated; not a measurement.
{"formula": "Ca10(O2)(PO4)6", "space_group": "P-3", "property": "vacancy", "of": {"defect": "O vacancy", "site": ["O", "2c", 0, 0, 0.1105], "charge": 0}, "method": {"name": "r²SCAN supercell, relaxed in a fixed cell", "program": "dft", "known_error": "In 25 pure metals the vacancy's energy was 0.3 eV from the measured one on average and up to 1.1 eV off, and O's in twelve oxides 0.8 eV and up to 1.9; no alloy or metallic compound was checked, and of magnetic compounds only two oxides, whose O vacancies were 0.3 and 0.9 eV too high."}, "notes": ["It is in a supercell of 126 atoms that repeats every 11.6 Å.", "In the compound the chemical potential of O is at most its element's, and wherever it is lower, the vacancy costs less by as much.", "Only the neutral defect was calculated, though in a crystal with a gap a charged one may cost less.", "An element's sites are numbered in the order in which the structure lists them.", "The remaining notes are on the crystal's structure and ground state.", "The gap in r²SCAN is typically 20 to 30% too narrow, by our tests."], "structure": {"cell": {"a": 9.35, "c": 6.839}, "sites": [["Ca", "2d", "1/3", "2/3", 0.0133], ["Ca", "2d", "1/3", "2/3", 0.5172], ["Ca", "6g", -0.0078, 0.2396, 0.2414], ["P", "6g", 0.0283, 0.6316, 0.2538], ["O", "2c", 0, 0, 0.1105], ["O", "6g", 0.0704, 0.7596, 0.4173], ["O", "6g", 0.0982, 0.7286, 0.0622], ["O", "6g", 0.1177, 0.5323, 0.287], ["O", "6g", 0.1596, 0.4832, 0.7569]], "relaxed_in": "r²SCAN", "starting_structure": "a guess, made by putting other elements into another crystal's structure, and relaxing or resizing it with learned potentials"}, "values": {"formation_energy_with_its_atom_put_in_its_element_eV": 1.21, "the_same_with_no_atom_moved_eV": 1.93, "element_as": "O₂ molecules", "change_of_net_moment_muB": 0.0}, "ground_state": {"method": "r²SCAN", "program": "dft", "energy_above_hull_meV_per_atom": 0, "magnetic_order": "none"}, "notes_on_the_results": {"notes": ["Of the sites that DFT relaxed, the cheapest is O1.", "Relaxing moves the nearest atom, O, by 0.76 Å outwards.", "The crystal's gap in r²SCAN is 3.62 eV, and the vacancy leaves no level deep in it, and no free electrons or holes.", "A learned potential (PET-OMat) gave DFT its first guess, and found no other low minimum by pushing the atoms around this vacancy. From the undistorted crystal, DFT reached the same energy. Further sites were relaxed only with that potential, which puts O3, O2, O4 and O5 higher, though it can misrank them."]}, "run_times": {"this_property": ["The learned potential PET-OMat, relaxations of a supercell with a vacancy (125 atoms, 5 defect positions): 3.0 min on 16 vCPUs (AMD EPYC).", "r²SCAN relaxation in a fixed cell, 3 runs (4 k-points): from 26 s (125 atoms, 10 steps) to 41 s (125 atoms, 9 steps) on 16 vCPUs, summing to 1.7 min.", "r²SCAN single point, 7 runs: from 14 s (125 atoms, 4 k-points) to 60 s (125 atoms, 3×3×3 k-mesh) on 16 vCPUs, summing to 3.1 min.", "r²SCAN single point (42 atoms, 12 k-points): 12 s on 4 vCPUs (Intel Xeon).", "Together these used 2.1 vCPU-hours.", "Its runs, timed or not, include those on the perfect crystal, but not any shared ones behind its element's energy."]}}